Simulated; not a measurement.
{"formula": "CsTlBeF4", "space_group": "P2_1/m", "property": "electric field gradients and quadrupole couplings", "method": {"name": "r²SCAN", "program": "dft", "known_error": "In our tests on 74 crystals, 83 quadrupole couplings of various elements lay typically 10% from the measured ones, and within 25% four times in five, though small ones can be far off."}, "notes": ["The gradients are for atoms at rest. Vzz is the tensor's principal value of largest size. A coupling is the size of eQVzz/h, for the isotope's tabulated quadrupole moment Q (Stone, IAEA, INDC(NDS)-0833, 2021). A site's number counts its element's sites in the structure's order.", "Spin–orbit coupling is left out, which can move the gradients at and beside Tl. In our tests it moved some heavy elements' by next to nothing, and Bi's in Bi₂Se₃ by over half.", "We haven't compared a gradient at Tl with measurement, so the known error doesn't cover it.", "The remaining notes are on the crystal's structure and ground state.", "Without spin–orbit coupling, the gap in r²SCAN of a halide of Tl or Pb is typically about 10% too narrow.", "With spin–orbit coupling a gap in r²SCAN is usually too narrow, so it needn't be nearer the real one than the gap without."], "caution": "Some of these results are doubtful; see the notes after them.", "structure": {"cell": {"a": 5.545, "b": 5.929, "c": 8.013, "beta": 104.33}, "sites": [["Cs", "2e", 0.2167, 0.25, 0.1145], ["Tl", "2e", 0.817, 0.25, 0.5029], ["Be", "2e", 0.3919, 0.25, 0.7244], ["F", "2e", 0.347, 0.25, 0.5209], ["F", "2e", 0.6758, 0.25, 0.8066], ["F", "4f", 0.2689, 0.0353, 0.7767]], "relaxed_in": "r²SCAN", "starting_structure": "a calculated one from the Alexandria database"}, "values": {"sites": {"Cs": {"Vzz_1e21_V_per_m2": 4.22, "asymmetry": 0.33, "isotope": "133Cs", "quadrupole_coupling_size_MHz": 0.35, "highest_NQR_line_MHz": 0.074}, "Tl": {"Vzz_1e21_V_per_m2": -6.18, "asymmetry": 0.92}, "Be": {"Vzz_1e21_V_per_m2": 0.125, "asymmetry": 0.05, "Vzz_axis": "towards a neighbouring F", "isotope": "9Be", "quadrupole_coupling_size_MHz": 0.16, "highest_NQR_line_MHz": 0.08}, "F1": {"Vzz_1e21_V_per_m2": 4.2, "asymmetry": 0.28}, "F2": {"Vzz_1e21_V_per_m2": 4.87, "asymmetry": 0.22}, "F3": {"Vzz_1e21_V_per_m2": 4.61, "asymmetry": 0.19}}}, "ground_state": {"method": "r²SCAN", "program": "dft", "energy_above_hull_meV_per_atom": 15, "magnetic_order": "none"}, "notes_on_the_results": {"notes": ["Where the asymmetry is near 1, Vzz's sign and axis say little."]}, "run_times": {"this_property": ["r²SCAN single point with electric field gradients (14 atoms, 160 k-points): 31 s on 4 vCPUs (Intel Xeon)."]}}